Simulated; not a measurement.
{"formula": "BiBO3", "space_group": "P2_1/c", "property": "point defect", "of": {"defect": "O vacancy", "site": ["O", "4e", 0.2614, 0.0223, 0.363]}, "method": {"name": "HSE06 supercell at one k-point, with the atoms held where r²SCAN left them after a search in PBEsol, and corrected for its size", "program": "VASP 6.6.1, with our DFT code for the band gap and the permittivities, and pydefect 0.10.1 for the correction", "known_error": "Seven anion vacancies' levels were 0.5 eV from measured ones on average."}, "notes": ["A charge more negative than −2 would be unusual for this defect, and isn't counted.", "Only the nearest neighbours are listed, so longer bonds may be left out.", "In such a compound of Bi, HSE06's gap may be too wide as well as too narrow, and the levels' depths err with it.", "The remaining notes are on the crystal's structure and ground state.", "With spin–orbit coupling a gap in r²SCAN is usually too narrow, so it needn't be nearer the real one than the gap without."], "caution": "Some of these results are doubtful; see the notes after them.", "values": {"host_band_gap_eV": 4.43, "stable_charges": [2, 0, -2], "further_charges_may_be_stable": true, "transition_levels": [{"charges": "+2/0", "above_valence_band_eV": 2.79, "below_conduction_band_eV": 1.64}, {"charges": "0/-2", "above_valence_band_eV": 3.34, "below_conduction_band_eV": 1.09}]}, "structure": {"cell": {"a": 6.616, "b": 5.052, "c": 8.321, "beta": 109.25}, "sites": [["Bi", "4e", 0.2414, 0.2395, 0.1237], ["B", "4e", 0.2895, 0.7472, 0.8878], ["O", "4e", 0.1651, 0.6229, 0.4663], ["O", "4e", 0.2614, 0.0223, 0.363], ["O", "4e", 0.4296, 0.615, 0.3281]], "relaxed_in": "r²SCAN", "starting_structure": "a measured one from the Crystallography Open Database"}, "ground_state": {"method": "r²SCAN", "program": "our DFT code", "energy_above_hull_meV_per_atom": 0, "magnetic_order": "none"}, "notes_on_the_results": {"notes": ["Charges from +2 to −4 were calculated, in a supercell of 80 atoms whose images lie 10.1 Å apart. There, at one mean-value k-point, away from Γ, VASP relaxed 17 defect structures with PBEsol, and then, with r²SCAN, the best at each charge that the defect held. A relaxation stops, often at its first step in the second functional, once it is predicted to gain under 4 meV more in the first or 8 meV in the second, and that gain is counted. One that runs out of steps may have up to 50 meV left. The size correction (after Kumagai and Oba) uses a static permittivity of 12 to 24 by axis. Of three sites it is on the one that is lowest at a charge of +2, by 1.10 and 1.19 eV in PBEsol. Its other charges were started only there, and on another site its levels may differ.", "VASP then ran HSE06 on seven of the defect's structures and on the perfect cell, with the atoms held. Those are the states that were stable in r²SCAN or might become so, and the hybrid hasn't tested any other charge. The valence-band top is the perfect cell's highest level, moved by r²SCAN's step from its k-point to the true top, and the gap of 4.4 eV is HSE06's by our DFT code. These values leave out spin–orbit coupling, which narrows the ground state's gap by 0.46 eV.", "The study in r²SCAN has these doubts. At a charge of −4, but for the move of the conduction-band bottom to HSE06's, electrons are bound hardly more deeply than in the perfect crystal, if at all, and may lie on the host. So that charge isn't counted. Whether a charge more negative than −2 is stable isn't known, since that turns on an energy that this method can't give. The hybrid ran only on its structures, so a level beside a charge of −4 isn't settled here either.", "As the Fermi level rises through the gap, the defect's charge seems to go from +2 to 0, then −2, then −4. (+2/0) lies 2.79 eV above the valence-band top and 1.64 eV below the conduction-band bottom. It takes more than one electron at once (negative U), and there the charge +1 lies 0.13 eV higher. (0/−2) lies 3.34 eV above the valence-band top and 1.09 eV below the conduction-band bottom. It takes more than one electron at once (negative U), and there the charge −1 lies 0.17 eV higher. (−2/−4) isn't settled, and came out 3.54 eV above the valence-band top and 0.89 eV below the conduction-band bottom. It takes more than one electron at once, but there the charge −3 lies 0.07 eV higher, so near that a negative U isn't shown.", "Counting from the valence-band top, the study from r²SCAN's energies, in the same gap, has (+2/0) at 2.73 eV; (0/−2) at 3.24 eV; (−2/−4) at 3.53 eV. Not all of that study's levels are settled.", "At a charge of +2, one B atom nearby moves 1.2 Å away from the site, and then has 3 O at 1.34 to 1.45 Å. At a charge of 0, one B atom nearby moves 1.3 Å away from the site, and then has 3 O at 1.34 to 1.45 Å. At a charge of −2, one O atom nearby moves 1.3 Å away from the site, and then has 1 B at 1.35 Å. At a charge of −4, one O atom nearby moves 1.6 Å away from the site, and then has 1 B at 1.35 Å.", "At a charge of −4 the defect has more electrons than its kind usually holds. The extra electrons may be trapped on the host's atoms beside it, and no run shows whether they would be lower if trapped far away.", "The remaining notes are on the crystal's structure and ground state.", "Without spin–orbit coupling, a wide gap in r²SCAN of an oxide of Bi is typically within about 10% of the measured edge of absorption."]}, "run_times": {"this_property": ["Our DFT code, r²SCAN single point, 2 runs (20 atoms): 7 s (36 k-points) and 19 s (150 k-points) on 4 vCPUs.", "Our DFT code, HSE06 single point with band energies (20 atoms, 24 k-points, bands at 3 k-points): 1.8 min on 16 vCPUs (Intel Xeon).", "Our DFT code, r²SCAN single point with band energies (20 atoms, 72 k-points, bands at 4 k-points): 21 s on 4 vCPUs (AMD EPYC).", "Our DFT code, r²SCAN DFPT Γ-point phonons, permittivity and Born charges with their ground state (20 atoms, 36 k-points, further k-points of its own for the field's response): 41 s on 16 vCPUs (AMD EPYC).", "pydefect, finite-size charge corrections, 26 runs: 2 to 3 s each on 4 vCPUs, summing to 57 s.", "Its runs, timed or not, include those on the perfect crystal, and the semilocal search for the defect's structures."]}}